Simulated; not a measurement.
{"material": "amorphous SiO₂/largely crystalline HfO₂ with an oxide layer of 75% Gd and 25% Zr", "family": "dipole layers between amorphous silica and largely crystalline hafnia", "design": {"dopant": "Zr", "codopant": "Gd", "share": 75}, "added_cations_1e14_per_cm2": {"Gd": 5.44, "Zr": 1.81}, "method": "Learned potentials made this structure. NEP89 quenched the two films, and PET-MAD relaxed them, and then, with every mass set to 25 u, melted the middle of the stack at 5000 K, held it at 3200 K for 4.5 ps, cooled it to 1400 K in 9 ps and then to 100 K, and relaxed it. r²SCAN in VASP at 420 eV (PAW, Γ point, dipole correction) then relaxed it for up to 12 steps, towards 0.12 eV/Å. Atoms tagged 0 stayed where the potentials put them, and those tagged 2 moved as one body. A threshold shift is the vacuum step of a blank, which is the same stack with a layer of HfO₂, less this stack's. The learned potential is poor for open 4f shells, so it melted Y in place of Gd, and only the DFT relaxation tells the two apart. There Gd is trivalent, with its 4f electrons held in the core, so their levels are left out of the gap. Our DFT code has no PAW file of Eu, Gd or Yb with 4f in the core, so VASP calculated these cells. The undoped ones are our DFT code's.", "check_against_measurements": "This method missed its check: for six elements, differences between mean shifts were 0.32 V off, where 0.25 was allowed and predicting no change gives 0.44. That supports a large change's direction, and not its size. The other quantities are unchecked. Measured with Gd alone, in other stacks: about −0.35 V from a cap of unknown dose, though +0.11 V without the gate's silicon overlayer (Caraveo-Frescas et al., Applied Physics Letters, 2012). No measured shift was compared for Zr.", "limits": "There is no silicon channel, gate metal or fixed charge, and the layer was put at the interface by hand. The potentials have no explicit long-range electrostatics. PET-MAD's energies favour large dipoles more than r²SCAN's do, so it probably exaggerates differences between layers. The slab's free faces can set its gap. The melt's height is fixed by an assumed volume for each oxide, which the added thickness mostly repeats.", "note": "This is one small glass. Its step scatters from glass to glass by 0.6 to 1.2 V, depending on the layer, so only the mean of many is a prediction. A state's shares are of its weight inside VASP's PAW spheres, and another division would give other shares.", "zero_of_the_shifts": "The blank only adds HfO₂ to HfO₂, which should shift nothing, yet its vacuum step lies 0.26 ± 0.05 V from that of the stack with no layer, for an unknown cause. So the zero of these shifts is unsure by about that much, and those from the blank were mostly more negative than the measured ones. This layer's mean shift is negative from the blank and positive from the stack with no layer, so the calculation doesn't show which way it moves a threshold.", "threshold_shift_of_all_cells_V": {"mean": -0.244, "standard_error": 0.07, "cells": 128, "mean_from_the_stack_with_no_layer": 0.021}, "r2SCAN": {"vacuum_step_hafnia_less_silica_eV": -1.469, "slab_gap_eV": 3.686, "highest_filled_state_shares": {"O": 0.88, "Si": 0.0, "Hf": 0.11, "Gd": 0.01, "Zr": 0.0}, "lowest_empty_state_shares": {"O": 0.14, "Si": 0.0, "Hf": 0.86, "Gd": 0.0, "Zr": 0.0}, "threshold_shift_V": -0.116, "largest_force_left_eV_per_angstrom": 0.25, "dopants": {"Gd": {"effective_coordination_number": 6.14, "oxygen_bond_angstrom": 2.323, "share_of_its_oxygens_on_Si": 0.39, "share_of_its_oxygens_on_Hf": 0.64}, "Zr": {"effective_coordination_number": 5.39, "oxygen_bond_angstrom": 2.075, "share_of_its_oxygens_on_Si": 0.33, "share_of_its_oxygens_on_Hf": 0.67}}, "Si_O_Si_bridges": 42, "oxygens_on_one_Si": 12, "O_O_bonds": 0}, "structure_from_the_learned_potentials": {"cell_angstrom": [10.5, 10.5, 29.0], "elements": "O O Si O O O O Si O O O Si O O O Si O Si Si O O O O O O O Si O Si Si O O O Si O O Si O Si O Si O O O O Si O O Si O Si O O O O Si O O Si O O Si Si O O Si Si O Si Si O O O Hf O Hf O Hf Hf Hf Hf Hf O O O O O Hf O O O O O O O Hf O Hf O Hf O Hf O O Hf O Hf O Hf O O O Hf O O O O Hf O O O O O Hf O Hf Hf O O O Hf O Hf O O O O Hf O Hf O O O O Gd Gd Gd O O O O Zr Gd O O O Gd O O O O Zr O O Gd", "tags": "011101100111100111110100110110010101000001100110000011000111101100001101111222121222221211121211222122211122121111222122121211211211111122222121111111111111111111111", "positions_angstrom": [[8.967, 6.445, 8.241], [8.717, 0.478, 12.893], [2.61, 5.254, 13.036], [5.069, 6.597, 9.923], [9.405, 0.626, 8.127], [7.836, 6.415, 12.662], [9.276, 5.176, 10.469], [9.169, 3.607, 6.372], [5.308, 5.463, 5.413], [3.251, 3.776, 13.098], [7.05, 9.126, 12.332], [6.781, 7.664, 12.903], [2.385, 8.986, 12.623], [7.286, 8.563, 8.004], [1.901, 3.538, 7.654], [1.044, 1.911, 11.111], [8.477, 10.138, 10.415], [2.009, 4.272, 9.068], [9.734, 10.307, 9.454], [2.717, 9.616, 9.828], [4.008, 9.13, 7.493], [3.592, 4.706, 9.198], [6.119, 5.39, 7.846], [0.86, 5.498, 8.914], [4.463, 10.28, 11.517], [5.629, 2.337, 17.058], [3.455, 10.267, 8.489], [9.913, 7.325, 19.023], [2.855, 9.999, 11.445], [6.698, 5.622, 6.294], [3.082, 10.198, 5.331], [0.282, 0.765, 10.216], [2.336, 0.606, 7.665], [7.696, 10.489, 11.743], [7.866, 4.524, 5.947], [1.051, 5.161, 13.406], [9.377, 0.523, 6.5], [7.292, 7.122, 5.938], [1.704, 3.716, 6.051], [3.676, 7.601, 5.198], [1.979, 0.696, 6.07], [2.227, 0.978, 11.738], [5.248, 7.283, 12.421], [3.804, 6.419, 7.378], [4.608, 0.813, 9.012], [4.71, 3.311, 12.479], [6.604, 1.026, 11.139], [8.884, 2.026, 6.048], [8.414, 7.812, 8.915], [9.402, 3.874, 7.957], [4.685, 5.792, 8.569], [0.396, 0.261, 5.922], [1.608, 3.17, 10.195], [3.08, 5.967, 11.64], [2.661, 4.949, 5.488], [9.754, 5.168, 8.862], [0.123, 4.007, 5.689], [10.145, 7.264, 12.072], [5.169, 5.29, 16.593], [5.378, 4.726, 11.948], [7.96, 7.408, 10.402], [7.172, 8.71, 6.37], [8.929, 6.501, 11.38], [3.026, 6.382, 14.155], [8.358, 9.813, 6.001], [4.127, 9.036, 5.877], [3.829, 6.07, 5.795], [2.122, 2.226, 5.494], [4.694, 6.103, 11.418], [5.064, 1.011, 10.632], [5.762, 9.239, 5.704], [9.816, 8.735, 8.976], [0.237, 2.558, 12.326], [9.099, 0.268, 14.793], [8.42, 7.674, 16.748], [3.812, 9.484, 22.267], [0.311, 5.603, 23.747], [2.06, 1.647, 23.371], [5.398, 1.381, 15.297], [7.308, 4.24, 22.278], [5.539, 5.797, 19.769], [2.061, 6.9, 23.375], [9.051, 5.65, 21.796], [7.313, 8.048, 23.802], [9.048, 0.399, 21.784], [0.31, 8.046, 23.798], [9.429, 2.11, 18.527], [0.31, 4.237, 22.273], [0.101, 1.488, 15.086], [2.26, 4.518, 18.127], [5.376, 9.153, 18.03], [5.563, 8.37, 21.987], [3.734, 9.667, 20.068], [2.059, 5.649, 21.792], [9.34, 9.702, 17.956], [7.412, 8.758, 18.117], [7.308, 2.795, 23.8], [7.31, 9.486, 22.268], [9.057, 3.124, 21.984], [5.686, 0.361, 19.584], [9.059, 8.37, 21.984], [0.309, 9.485, 22.269], [7.305, 0.353, 23.742], [0.33, 4.68, 19.972], [10.405, 8.098, 17.227], [4.542, 6.825, 16.688], [9.056, 1.649, 23.37], [5.558, 3.123, 21.986], [2.149, 0.455, 19.619], [5.562, 5.652, 21.794], [2.622, 8.385, 15.915], [8.995, 4.654, 17.99], [0.299, 3.522, 18.074], [4.12, 1.598, 19.249], [3.812, 0.35, 23.741], [2.062, 3.12, 21.981], [0.31, 2.793, 23.793], [8.892, 0.474, 19.568], [5.557, 0.4, 21.782], [3.811, 8.044, 23.798], [1.772, 7.072, 18.064], [2.06, 8.37, 21.983], [3.903, 7.01, 19.494], [5.562, 6.899, 23.38], [2.104, 9.878, 17.878], [2.231, 5.751, 19.682], [5.558, 1.646, 23.371], [6.664, 7.715, 14.503], [6.547, 5.129, 15.858], [0.302, 0.352, 23.74], [3.511, 8.361, 17.976], [8.918, 4.142, 14.4], [8.899, 5.805, 19.623], [0.752, 3.922, 16.159], [3.311, 1.753, 16.147], [7.153, 1.729, 20.065], [7.307, 5.603, 23.758], [9.059, 6.9, 23.38], [3.807, 2.792, 23.8], [3.81, 4.236, 22.274], [2.057, 0.397, 21.788], [3.803, 4.552, 20.221], [3.81, 5.602, 23.749], [7.185, 0.335, 18.129], [0.914, 7.697, 13.702], [2.079, 0.066, 15.672], [2.109, 5.752, 16.198], [1.698, 2.078, 18.505], [7.381, 9.485, 20.157], [4.515, 2.453, 11.118], [7.231, 4.527, 20.143], [0.1, 3.401, 14.17], [4.412, 8.112, 14.624], [7.267, 0.65, 15.366], [7.11, 6.955, 19.196], [10.47, 9.299, 15.18], [7.328, 3.026, 18.305], [5.397, 4.658, 18.121], [0.322, 10.227, 20.14], [3.928, 4.391, 16.083], [4.312, 10.245, 14.89], [3.661, 2.891, 17.705], [0.132, 6.719, 15.661], [5.444, 2.517, 13.662], [8.29, 6.069, 15.183]]}, "structure_after_r2SCAN": {"cell_angstrom": [10.5, 10.5, 29.0], "elements": "O O Si O O O O Si O O O Si O O O Si O Si Si O O O O O O O Si O Si Si O O O Si O O Si O Si O Si O O O O Si O O Si O Si O O O O Si O O Si O O Si Si O O Si Si O Si Si O O O Hf O Hf O Hf Hf Hf Hf Hf O O O O O Hf O O O O O O O Hf O Hf O Hf O Hf O O Hf O Hf O Hf O O O Hf O O O O Hf O O O O O Hf O Hf Hf O O O Hf O Hf O O O O Hf O Hf O O O O Gd Gd Gd O O O O Zr Gd O O O Gd O O O O Zr O O Gd", "tags": "011101100111100111110100110110010101000001100110000011000111101100001101111222121222221211121211222122211122121111222122121211211211111122222121111111111111111111111", "positions_angstrom": [[8.967, 6.445, 8.241], [8.49, 0.59, 13.09], [2.354, 5.387, 12.811], [4.992, 6.718, 9.84], [9.405, 0.626, 8.127], [7.705, 6.478, 12.607], [9.196, 5.162, 10.446], [9.169, 3.607, 6.372], [5.308, 5.463, 5.413], [3.029, 3.917, 12.859], [7.012, 9.166, 12.285], [6.63, 7.718, 12.812], [2.374, 9.093, 12.606], [7.286, 8.563, 8.004], [1.901, 3.538, 7.654], [1.021, 1.942, 11.048], [8.633, 10.257, 10.601], [2.02, 4.291, 9.056], [9.746, 10.338, 9.475], [2.728, 9.65, 9.844], [4.008, 9.13, 7.493], [3.61, 4.697, 9.195], [6.119, 5.39, 7.846], [0.86, 5.498, 8.914], [4.45, 10.388, 11.539], [5.131, 2.291, 17.185], [3.455, 10.267, 8.489], [9.316, 7.909, 18.672], [2.852, 10.102, 11.432], [6.698, 5.622, 6.294], [3.082, 10.198, 5.331], [0.41, 0.766, 10.098], [2.336, 0.606, 7.665], [7.673, 10.575, 11.821], [7.866, 4.524, 5.947], [0.801, 5.256, 13.197], [9.377, 0.523, 6.5], [7.292, 7.122, 5.938], [1.704, 3.716, 6.051], [3.676, 7.601, 5.198], [1.979, 0.696, 6.07], [2.19, 1.058, 11.779], [5.094, 7.44, 12.254], [3.804, 6.419, 7.378], [4.608, 0.813, 9.012], [4.537, 3.461, 12.374], [6.612, 1.065, 11.076], [8.884, 2.026, 6.048], [8.414, 7.812, 8.915], [9.402, 3.874, 7.957], [4.685, 5.792, 8.569], [0.396, 0.261, 5.922], [1.617, 3.208, 10.189], [2.9, 6.108, 11.435], [2.661, 4.949, 5.488], [9.754, 5.168, 8.862], [0.123, 4.007, 5.689], [9.997, 7.362, 11.832], [4.787, 5.452, 16.317], [5.204, 4.878, 11.865], [7.803, 7.385, 10.328], [7.172, 8.71, 6.37], [8.773, 6.5, 11.31], [2.764, 6.559, 13.893], [8.358, 9.813, 6.001], [4.127, 9.036, 5.877], [3.829, 6.07, 5.795], [2.122, 2.226, 5.494], [4.524, 6.241, 11.305], [5.069, 1.081, 10.608], [5.762, 9.239, 5.704], [9.772, 8.756, 9.031], [0.076, 2.548, 12.178], [8.772, 0.454, 15.048], [8.078, 8.089, 16.38], [3.332, 9.9, 21.831], [-0.17, 6.019, 23.311], [1.579, 2.064, 22.934], [5.023, 1.585, 15.211], [6.827, 4.656, 21.841], [5.076, 6.167, 19.355], [1.58, 7.316, 22.939], [8.57, 6.066, 21.359], [6.832, 8.464, 23.366], [8.568, 0.815, 21.348], [-0.17, 8.462, 23.362], [8.962, 2.584, 18.215], [-0.171, 4.653, 21.836], [-0.25, 1.73, 15.038], [1.818, 4.877, 17.818], [4.967, 9.552, 17.527], [5.082, 8.786, 21.55], [3.245, 9.98, 19.595], [1.579, 6.065, 21.356], [8.997, 10.248, 17.257], [6.989, 9.132, 17.708], [6.827, 3.211, 23.364], [6.829, 9.902, 21.831], [8.576, 3.54, 21.547], [5.256, 0.89, 19.074], [8.579, 8.786, 21.547], [-0.172, 9.901, 21.833], [6.824, 0.769, 23.305], [-0.156, 5.147, 19.57], [10.062, 8.49, 16.875], [4.239, 6.995, 16.394], [8.575, 2.065, 22.933], [5.078, 3.539, 21.55], [1.674, 0.797, 19.215], [5.081, 6.068, 21.358], [2.342, 8.605, 15.645], [8.632, 5.196, 17.519], [-0.128, 3.93, 17.74], [3.493, 1.96, 19.124], [3.331, 0.766, 23.304], [1.581, 3.536, 21.544], [-0.17, 3.209, 23.357], [8.432, 0.894, 19.146], [5.077, 0.816, 21.346], [3.33, 8.46, 23.362], [1.306, 7.474, 17.784], [1.58, 8.786, 21.547], [3.477, 7.374, 19.119], [5.081, 7.315, 22.944], [1.647, 10.216, 17.478], [1.789, 6.161, 19.316], [5.077, 2.062, 22.934], [6.366, 7.687, 14.396], [6.272, 5.069, 15.873], [-0.179, 0.768, 23.304], [3.106, 8.759, 17.67], [8.571, 4.241, 14.13], [8.448, 6.284, 19.216], [0.362, 4.24, 15.854], [2.94, 2.021, 15.933], [6.686, 2.153, 19.64], [6.826, 6.019, 23.321], [8.578, 7.316, 22.943], [3.326, 3.208, 23.364], [3.33, 4.652, 21.838], [1.577, 0.813, 21.351], [3.332, 4.955, 19.845], [3.329, 6.018, 23.313], [6.89, 0.672, 17.779], [0.642, 7.931, 13.49], [1.764, 0.348, 15.247], [1.791, 6.063, 15.905], [1.195, 2.445, 18.163], [6.911, 9.89, 19.736], [4.5, 2.527, 11.054], [6.822, 4.963, 19.714], [-0.232, 3.517, 13.942], [4.137, 8.371, 14.317], [6.834, 0.848, 15.241], [6.615, 7.327, 18.726], [10.258, 9.545, 14.942], [6.912, 3.534, 17.866], [4.838, 4.838, 17.874], [-0.182, 10.591, 19.71], [3.579, 4.547, 15.758], [3.989, 10.529, 14.626], [3.168, 3.189, 17.506], [-0.211, 6.998, 15.425], [5.22, 2.749, 13.629], [8.039, 6.127, 15.162]]}, "run_times": ["melt and quench of 2 cells with the learned potential PET-MAD, 64 runs (165 atoms): 2,067 to 12,737 s each on 4 vCPUs (AMD EPYC, Intel Xeon).", "r²SCAN relaxation in VASP, 128 runs (165 atoms): 1,001 to 4,158 s each on 16 vCPUs (AMD EPYC, Intel Xeon).", "HSE06 single point in VASP, 4 runs (165 atoms): 1,374 to 1,859 s each on 16 vCPUs (AMD EPYC, Intel Xeon)."]}